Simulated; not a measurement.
{"formula": "C3H5BrN2O", "space_group": "P2_1/c", "property": "band gap", "method": {"name": "HSE06, without phonons or spin–orbit coupling, but for the values that name the coupling", "program": "dft", "known_error": "In our tests on crystals of molecules or rare-gas atoms, HSE06's gap was 2 to 4.6 eV narrower than our G₀W₀'s and 3.8 narrower than one measured band gap, though 0.3 above one edge of absorption."}, "notes": ["Coordinates of k are in the reciprocal axes of the conventional cell."], "structure": {"cell": {"a": 4.311, "b": 10.911, "c": 11.714, "beta": 107.92}, "sites": [["C", "4e", 0.1081, 0.077, 0.2088], ["C", "4e", 0.2044, 0.5496, 0.8653], ["C", "4e", 0.352, 0.5955, 0.7869], ["H", "4e", 0.0181, 0.1988, 0.4008], ["H", "4e", 0.0097, 0.1512, 0.1476], ["H", "4e", 0.1941, 0.5813, 0.9512], ["H", "4e", 0.364, 0.529, 0.6183], ["H", "4e", 0.4911, 0.678, 0.7904], ["O", "4e", 0.1323, 0.6295, 0.1401], ["N", "4e", 0.0553, 0.0568, 0.3135], ["N", "4e", 0.2907, 0.5155, 0.6927], ["Br", "4e", 0.3947, 0.1815, 0.9778]], "relaxed_in": "r²SCAN+rVV10", "starting_structure": "a measured one from the Crystallography Open Database"}, "values": {"band_gap_eV": 5.13, "gap_type": "indirect", "valence_top_at": "Γ", "conduction_bottom_at": "zone-boundary point k = (0.5, 0, 0)", "least_direct_gap_eV": 5.35, "least_direct_gap_at": "zone-boundary point k = (0.5, 0, 0)", "band_gap_with_spin_orbit_eV": 5.06}, "ground_state": {"method": "r²SCAN+rVV10", "program": "dft", "energy_above_hull_meV_per_atom": 344, "band_gap_eV": 4.23, "magnetic_order": "none"}, "notes_on_the_results": {"notes": ["The gap with spin–orbit coupling is HSE06's, less the 0.07 eV that the coupling takes from the gap in r²SCAN on this structure."]}, "run_times": {"this_property": ["HSE06 single point with band energies (48 atoms, 12 k-points, bands at 8 k-points): 22 s on 16 vCPUs (AMD EPYC).", "r²SCAN single point, 2 runs (48 atoms): 8 s (20 k-points) and 9 s (84 k-points) on 16 vCPUs (AMD EPYC).", "r²SCAN single point with band energies, 3 runs (48 atoms, 20 k-points): from 6 s (bands at 20 k-points) to 13 s (bands at 75 k-points) on 16 vCPUs (AMD EPYC), summing to 28 s.", "r²SCAN+SOC single point with band energies (48 atoms, 20 k-points, with a search for the band edges over many further k-points): 15 s on 16 vCPUs (AMD EPYC).", "Together these used 22 vCPU-minutes.", "Of these, the runs added for a study of the band edges with spin–orbit coupling (methods run: r²SCAN, r²SCAN+SOC) used 16 vCPU-minutes.", "A calculation may also rest on runs that weren't added for it."]}}